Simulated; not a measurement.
{"step": "CH3CHCH2* → CH2CHCH2* + H*", "face": "Cu(111)", "about": "Part of a network of reactions for the thermal atomic layer deposition of Cu on itself. The slab was cut from the crystal at rev-vdW-DF2's lattice (a = 3.608 Å), and is 6.2 Å thick, with its lowest 50% of atoms held. In rev-vdW-DF2's tests of this slab with Cl, CO and an adatom, a finer k-mesh than the energies' moved an energy of adsorption by up to 0.02 eV (1.4%), a wider cell (where the site was the same) by 0.03 eV (2.2%), and more held layers by 0.04 eV (3.0%), where the percentages are of those energies' mean size.", "method": "Plane-wave PAW DFT in our DFT code. rev-vdW-DF2 made the structures and vibrations, from starts that learned potentials proposed, and r²SCAN+rVV10, optB88-vdW and RPBE are single points on those structures. optB88-vdW is close kin to rev-vdW-DF2, so their agreement shows little, and RPBE has no dispersion, so it binds large fragments too weakly. A star marks what is adsorbed. Each fragment is alone in its cell on a clean face, where a film that grows is crowded and rough. Energies are electronic, with no zero-point energy unless they say so. The slab is Cu64, with its lowest 32 atoms held, in a cell of 0.90 nm² by 22.5 Å, with a dipole correction. Its k-mesh is 2×2 shifted for structures and 4×4 shifted for energies, which are extrapolated from a Gaussian smearing of 0.2 eV. Each energy had a search for lower electronic states. rev-vdW-DF2's also tested for a magnet, and the other methods have spin only where it found one. Wavenumbers are with the slab held still, so by the reduced mass the stretch of a bond to one of its atoms is too low, by up to about half where that atom is much the lighter. Reactants and products are each at their lowest found, and apart, from runs that aren't among those timed here. Free molecules and solids were relaxed in rev-vdW-DF2 too, in cells and meshes of their own, and each method has one cutoff for them and the slab. Atoms count as bonded within 1.22 times the sum of their covalent radii plus 0.1 Å, and hollows of different stacking aren't told apart.", "search": "The learned potential PET-MAD began 18 scans and 40 guesses with the bonds half made, and refined the lowest, which it also tried at 24 other places. Another learned potential climbed from 32 copies of the lowest tops. DFT tried 3 of the lowest paths, and a lower one may exist. Moves between sites and conformers are taken to be faster than the step. One calculator jumped between all these structures, which is the likely cause of any warning on its trajectory's energy.", "known_errors": ["Against 15 barriers of small molecules on Ru, Rh, Ir and NiAl, derived from measurements (three are those of functionals that match molecular beams, one of them RPBE), the mean absolute error was 0.41 eV (46% of the mean size) in rev-vdW-DF2, 0.50 (55%) in r²SCAN+rVV10, 0.35 (39%) in optB88-vdW and 0.16 (18%) in RPBE. On average rev-vdW-DF2 put the 7 from the gas 0.56 eV (77%) too low, the 5 splittings on the surface 0.29 eV (31%) too low and the 3 recombinations 0.28 eV (22%) too high. In rev-vdW-DF2, 29 differences between them of over 0.2 eV (0.87 on average) were 58% off, and 86% had the right sign. So rev-vdW-DF2 missed our pass mark (0.2 eV and 25%, with differences under 50% off and 85% right in sign). RPBE met it. Trends between faces are barely tested. No measured case had a halogen, a precursor or a large ligand, or was on Mo or a silicide.", "A random 162 steps were searched again on PET-MAD alone, about three times as hard and from another seed. In rev-vdW-DF2 its top was over 0.1 eV lower (about 14% of a typical barrier) in 24, and that much higher in 11. Only 10 of the lower ones were converged saddles that lead to the products, and those were at most 0.5 eV lower.", "As a test of the program alone, VASP made r²SCAN+rVV10 single points on the same structures for 1099 steps of smaller fragments without spin. Its barriers differed from our DFT code's by a mean 0.004 eV (0.6% of their mean size), and by at most 0.03."], "outcome": "The top is a saddle that was converged on DFT's forces, with a negative curvature along its mode. DFT relaxations from its two sides gave the structures before and after it. Those could stop at 0.05 eV/Å, so either may be a shelf and no true minimum.", "top_above_the_reactants_eV": {"rev-vdW-DF2": 1.01, "r²SCAN+rVV10": 0.93, "optB88-vdW": 1.11, "RPBE": 1.21, "range": "0.28 eV, 26% of their mean size (0.18 eV without RPBE)"}, "top_above_the_free_molecule_eV": {"rev-vdW-DF2": 0.58, "r²SCAN+rVV10": 0.26, "optB88-vdW": 0.64, "RPBE": 1.59, "range": "1.33 eV, 173% of their mean size (0.38 eV without RPBE)", "signs": "agree"}, "reaction_energy_eV": {"rev-vdW-DF2": 0.34, "r²SCAN+rVV10": 0.17, "optB88-vdW": 0.4, "RPBE": 0.54, "range": "0.37 eV, 102% of their mean size (0.23 eV without RPBE)", "signs": "agree"}, "rates": {"about": "By transition-state theory, at kT/h over the highest in free energy of the top and the two sides, with no tunnelling, diffusion or count of equivalent paths. Where two fragments meet, a constant is per site, and is to be multiplied by both coverages. The adsorbate's atoms vibrate harmonically on a rigid slab, with imaginary modes and those under 50 cm⁻¹ raised to that, which understates the entropy of what is loosely bound.", "°C": [200, 300, 400], "forward": {"rev-vdW-DF2_zero_point_change_to_the_top_eV": -0.18, "rev-vdW-DF2_prefactor_over_the_top_at_300_°C_per_s": "1.1e+12", "log10_rate_constant_per_s": {"rev-vdW-DF2": [3.1, 4.7, 5.8], "r²SCAN+rVV10": [4.0, 5.4, 6.4], "optB88-vdW": [2.0, 3.8, 5.1], "RPBE": [0.9, 2.9, 4.3], "range": [3.1, 2.5, 2.1], "range_without_RPBE": [2.0, 1.6, 1.3]}}, "backward": {"rev-vdW-DF2_zero_point_change_to_the_top_eV": -0.04, "rev-vdW-DF2_prefactor_over_the_top_at_300_°C_per_s": "6.8e+12", "log10_rate_constant_per_s": {"rev-vdW-DF2": [5.9, 7.2, 8.1], "r²SCAN+rVV10": [5.0, 6.4, 7.4], "optB88-vdW": [5.6, 6.9, 7.8], "RPBE": [6.0, 7.2, 8.1], "range": [1.0, 0.8, 0.7], "range_without_RPBE": [0.9, 0.8, 0.7]}}, "from_the_gas": {"about": "Of an ideal gas that is trapped at every collision, and then either leaves or takes this step, on 15 sites a nm².", "collisions_per_site_and_s_at_10_Pa": [12000.0, 11000.0, 10000.0], "log10_chance_per_collision": {"rev-vdW-DF2": [-9.1, -8.1, -7.4], "r²SCAN+rVV10": [-5.8, -5.4, -5.1], "optB88-vdW": [-9.8, -8.7, -7.9], "RPBE": [-19.9, -17.0, -15.0], "range": [14.1, 11.6, 9.9], "range_without_RPBE": [4.0, 3.3, 2.8]}}}, "in_rev-vdW-DF2": {"apart": {"CH3CHCH2*": "C to 1 Cu", "CH2CHCH2*": "C to 1 Cu (×2)", "H*": "H to 3 Cu"}, "along_the_path": {"before": {"eV_against_the_top_on_the_structures_mesh": -0.97, "parting_C6–H7_Å": 1.1, "bonded": "C to 1 Cu"}, "top": {"eV_against_the_top_on_the_structures_mesh": 0.0, "parting_C6–H7_Å": 1.61, "bonded": "C to 1 Cu (×2); H to 1 Cu"}, "after": {"eV_against_the_top_on_the_structures_mesh": -0.47, "parting_C6–H7_Å": 2.68, "bonded": "C to 1 Cu (×3); H to 3 Cu"}}, "at_the_top": {"bonds_to_the_slab_Å": {"C1–Cu(s)": [2.13], "C6–Cu(s)": [2.29], "H7–Cu(s)": [1.66]}, "own_bonds_Å": {"C1–H2": 1.09, "C1–H3": 1.09, "C1–C4": 1.41, "C4–H5": 1.1, "C4–C6": 1.44, "C6–H8": 1.09, "C6–H9": 1.09}, "bader_charge_e": -0.22, "bader_charges_e": {"C1": -0.15, "H2": 0.05, "H3": 0.03, "C4": -0.07, "H5": 0.04, "C6": -0.11, "H7": -0.1, "H8": 0.05, "H9": 0.05}, "work_function_eV": {"clean": 5.02, "with_it": 4.24}, "d_band_centre_of_the_bonded_atoms_when_clean_eV": -2.44, "largest_move_of_a_slab_atom_Å": 0.14, "wavenumbers_cm-1": "1013i 74 80 107 195 283 359 403 440 650 815 832 903 950 999 1004 1191 1207 1348 1357 1426 1457 2992 3015 3020 3103 3104", "structure_Å": "C1 0.00 0.00 2.24; H2 0.93 0.49 2.52; H3 -0.91 0.55 2.50; C4 -0.04 -1.41 2.26; H5 0.92 -1.95 2.29; C6 -1.23 -2.21 2.39; H7 -2.10 -2.76 1.16; H8 -1.08 -3.22 2.79; H9 -2.11 -1.69 2.77; Cu(s) 0.30 0.07 0.13; Cu(s) -0.94 -2.20 0.12"}}, "notes": ["In RPBE the reactant lies above the free molecule at this structure, so that method's rates here mean little.", "No barrier was sought between the gas and its adsorbed state."], "run_times": ["a search for a fragment's poses with the learned potential PET-MAD (73 atoms): 384 s on 16 vCPUs (AMD EPYC).", "a search for a step's saddles with the learned potential PET-MAD (73 atoms): 1,381 s on 16 vCPUs (AMD EPYC).", "rev-vdW-DF2 search for a saddle and its ends in our DFT code, with the learned potential PET-MAD choosing the steps, 2 runs (73 atoms): 456 to 613 s each on 16 vCPUs (AMD EPYC).", "rev-vdW-DF2 relaxation of a slab in our DFT code (64 atoms): 33 s on 16 vCPUs (AMD EPYC).", "rev-vdW-DF2 single point on a slab in our DFT code, with a search for lower electronic states, 3 runs (64 to 73 atoms): 61 to 474 s each on 16 vCPUs (AMD EPYC, Intel Xeon).", "r²SCAN+rVV10 single point on a slab in our DFT code, with a search for lower electronic states, 2 runs (64 to 73 atoms): 156 to 365 s each on 16 vCPUs (AMD EPYC, Intel Xeon).", "optB88-vdW single point on a slab in our DFT code, with a search for lower electronic states, 2 runs (64 to 73 atoms): 51 to 87 s each on 16 vCPUs (AMD EPYC).", "RPBE single point on a slab in our DFT code, with a search for lower electronic states, 2 runs (64 to 73 atoms): 42 to 58 s each on 16 vCPUs (AMD EPYC).", "searches for saddles and their ends with a learned potential, and not DFT (73 atoms): 19 s on one shared H100.", "rev-vdW-DF2 force constants of an adsorbate by finite differences in our DFT code, 2 runs (73 atoms): 343 to 349 s each on 16 vCPUs (AMD EPYC)."]}